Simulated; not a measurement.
{"material": "amorphous Si₆₆Al₃₄ oxynitride with 7% N", "family": "silicate, aluminate and oxynitride glasses", "design": {"Al": 34, "Mg": 0, "Sr": 0, "La": 0, "Y": 0, "Sc": 0, "Ta": 0, "Ti": 0, "nitrogen": 7}, "nominal_atomic_percent": {"Si": 23.84, "Al": 12.28, "O": 59.4, "N": 4.47}, "method": "A learned potential (a NEP fitted to r²SCAN) cooled 16 melts of about 400 atoms from 3881 K at 7 K/ps in LAMMPS. Anions were kept from pairing in the melts, and any percentage of N in the name is of the anions. The densities and neighbours are the potential's, at 300 K, over the 16 that stayed amorphous. The mean coordination counts the anions around a cation, which lie within 2.4 Å of Al and 2.1 Å of Si, or 0.1 Å more for nitrogen. The neighbours are counted in the same way. The rest are means over small cells, which the potential quenched faster. r²SCAN in the DFT code relaxed the atoms without spin, in a cell whose volume the potential had set, and HSE06 was run on the result. A gap lies between a cell's highest filled and lowest empty levels at Γ, so tail and defect states count. The formation energy is from the elements' crystals and O₂ and N₂ molecules, with no correction. The quench is many orders of magnitude faster than any real melt's, and the glass has no hydrogen or pores, so a deposited film may be denser or lighter. This composition may crystallise, unmix or lose nitrogen when it is really melted.", "check_against_measurements": {"summary": "This method's density was compared with 56 measurements on bulk silicate, aluminate and oxynitride glasses, of which 23 were new after the potential's last refit. It was 4% low on average and 11% low at worst, in the only glass with Ta, and a change between two glasses was off by 3.7% (root mean square). Only one glass had Ti, and every one with nitrogen also had Mg, Sr, Sc, Y or La. The number density is the same quantity over the known mean mass, so it has the same errors. No deposited film was compared, and nor was any gap, formation energy or coordination number.", "properties": {"density": {"bar": "met", "least_change_taken_as_resolved": "8%"}, "number density": {"bar": "met", "least_change_taken_as_resolved": "8%"}}}, "density_g_per_cm3": {"mean": 2.445, "standard_error": 0.017}, "atoms_per_nm3": {"mean": 73.114, "standard_error": 0.495}, "mean_coordination": {"mean": 4.074, "standard_error": 0.007}, "formation_energy_ev_per_atom": {"mean": -2.793, "standard_error": 0.01}, "r2scan_gap_ev": {"mean": 4.028, "standard_error": 0.222}, "hse06_gap_ev": {"mean": 5.019, "standard_error": 0.232}, "each_glass_density_g_per_cm3": [2.38, 2.429, 2.406, 2.499, 2.555, 2.439, 2.532, 2.478, 2.556, 2.409, 2.385, 2.437, 2.395, 2.498, 2.371, 2.356], "neighbours": {"Al": {"O": {"number": 3.919, "distance_angstrom": 1.812}, "N": {"number": 0.294, "distance_angstrom": 1.872}}, "Si": {"O": {"number": 3.578, "distance_angstrom": 1.631}, "N": {"number": 0.425, "distance_angstrom": 1.728}}}, "small_cells": {"asked": 6, "relaxed": 6, "with_hse06": 6, "whose_relaxation_ended_early": 0, "with_crystalline_order": 0}, "run_times": ["a learned potential's quench at 7 K/ps in LAMMPS, 4 melts to a run, 4 runs (399 to 401 atoms): 3,294 to 3,884 s each on 4 vCPUs (AMD EPYC).", "a learned potential's quench of 6 small cells in LAMMPS (80 atoms): 211 s on 4 vCPUs (AMD EPYC).", "r²SCAN relaxation, 6 runs (78 to 80 atoms): 16 to 44 s each on 16 vCPUs (AMD EPYC, Intel Xeon).", "r²SCAN single point, 6 runs (78 to 80 atoms): 7 to 13 s each on 16 vCPUs (AMD EPYC, Intel Xeon).", "HSE06 single point, 6 runs (78 to 80 atoms): 12 to 37 s each on 16 vCPUs (AMD EPYC, Intel Xeon)."]}